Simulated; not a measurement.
{"formula": "Ca3Zn9Ge2", "space_group": "Immm", "property": "orbital make-up of the electronic states", "method": {"name": "r²SCAN, with Löwdin's projections of the states", "program": "our DFT code", "known_error": "In our tests on 61 crystals, our DFT code and VASP agreed within 0.05 eV on a centre and 1 point on a share nine times in ten, but another choice of orbitals often changes a share by 10 to 60% of itself, and typically moves a centre by 0.1 eV, or by 0.3 for an early metal's d and 0.7 for a metal's p."}, "notes": ["Our DFT code projects the states on free atoms' orbitals, made orthogonal by Löwdin's method, and our own script averages over energy, so counts and shares are approximate.", "A shell's centre is the mean energy of the middle 80% of its filled states, over all its element's atoms, and its marks are the means around their 10% and 90% points. Its count includes its share of the bonds, so a formally empty shell has one too.", "In our tests against measurement (in arXiv:1505.05245 and arXiv:2007.11150), r²SCAN put the d states of Zn and Cd 1.6 to 3.2 eV too high.", "Energies are from the Fermi level, and states are counted down to −17 eV. A shell may have gaps between its marks, so its centre is a mean and needn't be a level. Weight in a distant band can pull a mark far out, and the centre too.", "Densities of states are of both spins, and are converged to about 5%, except beside narrow peaks and in dips. Those at the Fermi level are averaged over about 0.1 eV, so beside a steep edge they take in its tail.", "The empty d shell of Ca is projected on for the shares, and not for the counts.", "The d shell of Ca is wide enough to take in part of the neighbours' states, so its weight at the Fermi level can be too high."], "caution": "Some of these results are doubtful; see the notes after them.", "structure": {"cell": {"a": 4.264, "b": 9.708, "c": 12.474}, "sites": [["Ca", "2a", 0, 0, 0], ["Ca", "4i", 0, 0, 0.3092], ["Zn", "2d", 0.5, 0, 0.5], ["Zn", "8l", 0, 0.2771, 0.1391], ["Zn", "8l", 0, 0.3687, 0.3349], ["Ge", "4h", 0, 0.2111, 0.5]], "relaxed_in": "r²SCAN", "starting_structure": "a calculated one from the Alexandria database"}, "values": {"filled_shells": {"Zn 3d": {"electrons_per_atom": 10.0, "centre_eV": -7.58, "lower_mark_eV": -8.0, "upper_mark_eV": -7.1}, "Ge 4s": {"electrons_per_atom": 1.8, "centre_eV": -8.63, "lower_mark_eV": -10.5, "upper_mark_eV": -3.5}, "Ge 4p": {"electrons_per_atom": 4.1, "centre_eV": -3.12, "lower_mark_eV": -6.9, "upper_mark_eV": -0.8}}, "states_at_the_fermi_level_per_eV_per_atom": 0.37, "mean_states_per_eV_per_atom_in_ranges_from_the_fermi_level": {"−1.5 to 0 eV": 0.36, "−0.3 to 0 eV": 0.38, "0 to 0.3 eV": 0.39, "0 to 1.5 eV": 0.33}, "shares_at_the_fermi_level_percent": {"Ca 3d": 33, "Ge 4p": 16, "Zn 3d": 2, "Ge 4s": 2, "the rest": 48}, "states_at_the_fermi_level_per_eV_per_atom_of_its_element": {"Ca 3d": 0.58, "Zn 3d": 0.009, "Ge 4s": 0.039, "Ge 4p": 0.41}}, "ground_state": {"method": "r²SCAN", "program": "our DFT code", "energy_above_hull_meV_per_atom": 140, "magnetic_order": "none"}, "notes_on_the_results": {"notes": ["Within 1.5 eV of the Fermi level the density of states, per eV and atom and averaged over about 0.1 eV, is highest (0.41) at +0.10 eV. Within 1.5 eV of the Fermi level it is lowest (0.29) at +0.55 eV.", "The rest of the states lies in shells that aren't named, such as most elements' outer s, or in no orbital, as between the atoms. At the Fermi level it is so large that the named shells are a poor description. Most metals' empty p shells aren't projected on, so their neighbours' counts and shares take in part of that weight."]}, "run_times": {"this_property": ["Our DFT code, r²SCAN single point with density of states, 2 runs (14 atoms, 9×9×9 k-mesh, 17×17×17 k-mesh for the density of states): 3.5 to 3.9 min each on 16 vCPUs (Intel Xeon).", "Of these, the runs added for the analysis of the shells (methods run: r²SCAN) used 56 vCPU-minutes.", "Of these, the runs added for the analysis of the Fermi level (methods run: r²SCAN) used 62 vCPU-minutes.", "A calculation may also rest on runs that weren't added for it."]}}